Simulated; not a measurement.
{"formula": "BaNiH6", "space_group": "R-3m", "property": "orbital make-up of the electronic states", "method": {"name": "r²SCAN, with Löwdin's projections of the states", "program": "our DFT code", "known_error": "In our tests on 61 crystals, our DFT code and VASP agreed within 0.05 eV on a centre and 1 point on a share nine times in ten, but another choice of orbitals often changes a share by 10 to 60% of itself, and typically moves a centre by 0.1 eV, or by 0.3 for an early metal's d and 0.7 for a metal's p."}, "notes": ["Our DFT code projects the states on free atoms' orbitals, made orthogonal by Löwdin's method, and our own script averages over energy, so counts and shares are approximate.", "A shell's centre is the mean energy of the middle 80% of its filled states, over all its element's atoms, and its marks are the means around their 10% and 90% points. Its count includes its share of the bonds, so a formally empty shell has one too.", "Energies are from the valence-band top, and states are counted down to −12 eV, or −17 for Ba 5p. A shell may have gaps between its marks, so its centre is a mean and needn't be a level. Weight in a distant band can pull a mark far out, and the centre too.", "The shares of the highest filled and the lowest empty state are means over any states that are degenerate with them. Those within 0.3 eV can differ, since a flatter band nearby can outweigh that state.", "The rest of the states lies in shells that aren't named, such as most elements' outer s, or in no orbital, as between the atoms. Most metals' empty p shells aren't projected on, so their neighbours' counts and shares take in part of that weight.", "The empty d shell of Ba is projected on for the shares, and not for the counts.", "The d shell of Ba is wide enough to take in part of the neighbours' states, so its weight in the filled states can be too high.", "These states are calculated without spin–orbit coupling, which would split Ba 5p.", "The remaining notes are on the crystal's structure and ground state.", "The gap in r²SCAN is typically 20 to 30% too narrow, by our tests."], "structure": {"cell": {"a": 4.977, "c": 12.229}, "sites": [["Ba", "3a", 0, 0, 0], ["Ni", "3b", 0, 0, 0.5], ["H", "18h", 0.1432, 0.8568, 0.4322]], "relaxed_in": "r²SCAN", "starting_structure": "a calculated one from the Alexandria database"}, "values": {"filled_shells": {"Ba 5p": {"electrons_per_atom": 6.0, "centre_eV": -11.01, "lower_mark_eV": -11.2, "upper_mark_eV": -10.3}, "Ni 3d": {"electrons_per_atom": 8.7, "centre_eV": -1.33, "lower_mark_eV": -3.1, "upper_mark_eV": -0.6}, "H 1s": {"electrons_per_atom": 1.3, "centre_eV": -1.92, "lower_mark_eV": -5.0, "upper_mark_eV": -0.5}}, "shares_within_0.3_eV_of_the_valence_band_top_percent": {"H 1s": 84, "Ni 3d": 6, "Ba 5d": 5, "the rest": 4}, "shares_within_0.3_eV_of_the_conduction_band_bottom_percent": {"Ba 5d": 46, "Ni 3d": 31, "H 1s": 21, "the rest": 1}, "shares_of_the_highest_filled_state_percent": {"H 1s": 95, "the rest": 5}, "shares_of_the_lowest_empty_state_percent": {"Ba 5d": 48, "Ni 3d": 33, "H 1s": 18, "the rest": 1}}, "ground_state": {"method": "r²SCAN", "program": "our DFT code", "energy_above_hull_meV_per_atom": 0, "magnetic_order": "none"}, "notes_on_the_results": {"notes": ["The highest energy at which Ba 5p holds most of the states is −10.86 eV, and the next band begins 4.80 eV above that."]}, "run_times": {"this_property": ["Our DFT code, r²SCAN single point with density of states, 2 runs (8 atoms, 6×6×6 k-mesh, 14×14×14 k-mesh for the density of states): 5 to 7 s each on 16 vCPUs.", "Of these, the runs added for the analysis of the shells (methods run: r²SCAN) used 80 vCPU-seconds.", "Of these, the runs added for the analysis of the band edges (methods run: r²SCAN) used 1.9 vCPU-minutes.", "A calculation may also rest on runs that weren't added for it."]}}